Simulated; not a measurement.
{"material": "amorphous Ga₀.₈Zr₀.₂O₁.₆ on SiGe₃", "family": "amorphous insulators on silicon, germanium and other cubic channels", "design": {"channel": "SiGe3", "host": "Ga", "guest": "Zr", "share": 0.2, "nitrogen": 0}, "what": "one cell of amorphous Ga₀.₈Zr₀.₂O₁.₆", "formula": "Ga36Zr9O72", "method": "Quenched from the melt with the learned potential PET-MAD, which also gave the vibrations, and relaxed with its cell in r²SCAN (our DFT code). The gap with vibrations is from one snapshot, so its difference from the gap at rest is noisy. A gap is at Γ. It passes over one filled level for every 20 anions, and up to as many empty ones that are spread over fewer than ten atoms. The optical permittivity is from r²SCAN in VASP.", "check_against_measurements": {"summary": "This method failed its check, against internal photoemission from one group on 12 channels and photoemission from seven groups on silicon. Between channels, a change in the insulator's conduction edge over the channel's valence edge was 0.68 eV off (root mean square), where 0.5 was allowed and predicting no change gives 0.70. A change of insulator was 0.69 eV off for electrons, against 0.64, and 0.87 for holes, against 0.92. Without silica, both were about twice as far off as predicting no change. Against internal photoemission, the conduction edges of insulators other than silica lay 0.5 eV too low on silicon, on average, and 0.5 eV too high on germanium. Barriers for holes were 0.7 eV too high on average, and Al₂O₃'s and HfO₂'s on silicon 0.9 to 2.3 eV too high. Nine of the alloy channels weren't compared, SiGe among them. The channel's gap, which the barrier for electrons subtracts, is unchecked, as are the density, the permittivity and the bonds.", "properties": {}}, "caveats": ["By our own rule, a cell is partly crystallised if its cations' strongest Bragg peak is over half a perfect crystal's. Glassy ones have 0.15 to 0.4 of it, and some lie between.", "The hybrid's gaps of these glasses can miss those of real films by about 2 eV either way. Silica's is 9.9 eV against a measured 8.9 (Afanas'ev and Stesmans, 2000)."], "quench_ps": 14.4, "partly_crystallised": false, "density_g_cm3": 4.825, "optical_permittivity_zz": 3.476, "gap_ev": {"r2scan": 3.171, "hse06": 4.29, "dielectric_dependent_pbe0": 5.402, "dielectric_dependent_pbe0_with_vibrations": 5.191}, "cations": {"Ga": {"anions_around": 4.389, "median_bond_angstrom": 1.873}, "Zr": {"anions_around": 6.667, "median_bond_angstrom": 2.172}}, "largest_force_left_ev_angstrom": 0.051, "structure_from_learned_potential": {"lattice_angstrom": [[11.554, 0.0, 0.0], [0.0, 11.554, 0.0], [0.0, 0.0, 11.554]], "sites_fractional": [["Ga", 0.3713, 0.1082, 0.2182], ["O", 0.1218, 0.5822, 0.3754], ["Ga", 0.5956, 0.0893, 0.6274], ["O", 0.9896, 0.2717, 0.084], ["O", 0.0316, 0.1094, 0.6918], ["O", 0.4697, 0.993, 0.9466], ["O", 0.3508, 0.8428, 0.8168], ["Ga", 0.4995, 0.9732, 0.3919], ["O", 0.4594, 0.8165, 0.3945], ["Ga", 0.5494, 0.8938, 0.8445], ["O", 0.8675, 0.2765, 0.5518], ["O", 0.2242, 0.3812, 0.3519], ["O", 0.93, 0.8806, 0.3076], ["O", 0.7614, 0.5036, 0.556], ["Ga", 0.8477, 0.8605, 0.8315], ["O", 0.3547, 0.2527, 0.9771], ["O", 0.2562, 0.6093, 0.7322], ["O", 0.0431, 0.6516, 0.687], ["O", 0.5079, 0.9762, 0.7059], ["O", 0.4696, 0.3744, 0.4397], ["O", 0.29, 0.0777, 0.7979], ["O", 0.8731, 0.8545, 0.6719], ["O", 0.4773, 0.2365, 0.1986], ["O", 0.8877, 0.6404, 0.4138], ["O", 0.6924, 0.7924, 0.5341], ["Ga", 0.3838, 0.5349, 0.6745], ["Zr", 0.9317, 0.4309, 0.1168], ["O", 0.3236, 0.782, 0.0827], ["Ga", 0.3901, 0.8281, 0.2301], ["Ga", 0.7484, 0.6571, 0.4939], ["Zr", 0.0962, 0.04, 0.8285], ["O", 0.5471, 0.4507, 0.1935], ["Ga", 0.0724, 0.4209, 0.3807], ["O", 0.705, 0.9311, 0.8635], ["O", 0.4624, 0.4061, 0.7143], ["O", 0.5801, 0.2411, 0.6099], ["Ga", 0.902, 0.903, 0.1477], ["Ga", 0.4236, 0.6816, 0.4685], ["O", 0.92, 0.9995, 0.8791], ["O", 0.3937, 0.5971, 0.3277], ["O", 0.2539, 0.2309, 0.5551], ["Ga", 0.3458, 0.9618, 0.7043], ["Ga", 0.811, 0.5312, 0.3107], ["O", 0.294, 0.962, 0.5561], ["Ga", 0.9059, 0.1551, 0.1426], ["O", 0.2371, 0.833, 0.2997], ["O", 0.2824, 0.7238, 0.5282], ["O", 0.7692, 0.4212, 0.1941], ["Ga", 0.9713, 0.0197, 0.3804], ["O", 0.1292, 0.8723, 0.7346], ["Ga", 0.6296, 0.7516, 0.0558], ["O", 0.8787, 0.0306, 0.5081], ["O", 0.3133, 0.4315, 0.1072], ["Ga", 0.3165, 0.3493, 0.4797], ["Ga", 0.885, 0.1406, 0.6428], ["Ga", 0.5504, 0.3292, 0.3084], ["Ga", 0.5414, 0.5977, 0.2608], ["Ga", 0.8688, 0.6853, 0.0389], ["Ga", 0.2225, 0.7522, 0.7982], ["O", 0.7448, 0.0538, 0.678], ["O", 0.1648, 0.9178, 0.9753], ["Ga", 0.7644, 0.9288, 0.5609], ["Ga", 0.901, 0.432, 0.5978], ["Ga", 0.6763, 0.4584, 0.0633], ["O", 0.7979, 0.3824, 0.9835], ["O", 0.7147, 0.6133, 0.0545], ["O", 0.929, 0.4521, 0.7534], ["O", 0.9213, 0.395, 0.3373], ["O", 0.5316, 0.7321, 0.1807], ["O", 0.2159, 0.1878, 0.1808], ["O", 0.4787, 0.9696, 0.233], ["O", 0.1295, 0.1522, 0.9581], ["O", 0.5524, 0.7604, 0.9222], ["O", 0.8398, 0.2171, 0.7962], ["O", 0.3084, 0.014, 0.1049], ["O", 0.7811, 0.1142, 0.0585], ["O", 0.9102, 0.6049, 0.2031], ["Ga", 0.8163, 0.3718, 0.8291], ["O", 0.6823, 0.405, 0.7493], ["Zr", 0.2466, 0.5266, 0.2359], ["Zr", 0.0514, 0.5519, 0.8529], ["Zr", 0.6015, 0.4015, 0.5735], ["O", 0.1299, 0.416, 0.9148], ["O", 0.1011, 0.4304, 0.1771], ["Zr", 0.1775, 0.3089, 0.0483], ["Zr", 0.153, 0.6021, 0.5581], ["O", 0.666, 0.5886, 0.3617], ["O", 0.5014, 0.5888, 0.5744], ["O", 0.1527, 0.6565, 0.1779], ["O", 0.6182, 0.0158, 0.486], ["O", 0.8926, 0.1508, 0.3056], ["O", 0.0035, 0.0276, 0.1422], ["O", 0.0456, 0.4509, 0.538], ["O", 0.5687, 0.1835, 0.8527], ["O", 0.5517, 0.4031, 0.9754], ["Ga", 0.8299, 0.2685, 0.3941], ["Ga", 0.4434, 0.3446, 0.0786], ["O", 0.283, 0.4835, 0.5582], ["O", 0.7776, 0.824, 0.089], ["Zr", 0.7588, 0.0969, 0.8918], ["O", 0.1514, 0.6843, 0.922], ["Ga", 0.4139, 0.1337, 0.8918], ["O", 0.3787, 0.0946, 0.3819], ["Ga", 0.1565, 0.0569, 0.0897], ["Ga", 0.1582, 0.7681, 0.0592], ["Ga", 0.2481, 0.1, 0.4775], ["Ga", 0.5578, 0.3421, 0.8262], ["O", 0.0717, 0.7819, 0.4896], ["O", 0.6804, 0.3192, 0.3998], ["O", 0.8935, 0.7244, 0.8849], ["O", 0.9553, 0.5505, 0.9944], ["Ga", 0.0164, 0.8058, 0.6398], ["Zr", 0.0206, 0.7149, 0.2979], ["O", 0.0006, 0.7829, 0.1116], ["Ga", 0.2152, 0.86, 0.4524], ["Ga", 0.3385, 0.9069, 0.9844], ["O", 0.1253, 0.0179, 0.4164]]}, "structure_after_r2scan": {"lattice_angstrom": [[11.343, -0.015, -0.221], [-0.015, 11.666, 0.003], [-0.221, 0.003, 11.662]], "sites_fractional": [["Ga", 0.3697, 0.1116, 0.219], ["O", 0.1261, 0.5813, 0.3774], ["Ga", 0.591, 0.0885, 0.6323], ["O", 0.9859, 0.2706, 0.0849], ["O", 0.0314, 0.1044, 0.69], ["O", 0.4732, 0.9952, 0.9511], ["O", 0.3537, 0.8479, 0.8206], ["Ga", 0.4939, 0.973, 0.395], ["O", 0.4541, 0.8169, 0.3936], ["Ga", 0.5424, 0.8923, 0.848], ["O", 0.8718, 0.2756, 0.5522], ["O", 0.22, 0.3776, 0.3553], ["O", 0.9315, 0.8794, 0.3048], ["O", 0.7627, 0.5028, 0.5572], ["Ga", 0.846, 0.8577, 0.8289], ["O", 0.3529, 0.2521, 0.9761], ["O", 0.2681, 0.6157, 0.7292], ["O", 0.0472, 0.6556, 0.6908], ["O", 0.503, 0.9791, 0.7101], ["O", 0.4701, 0.3761, 0.4384], ["O", 0.2867, 0.0771, 0.8005], ["O", 0.8715, 0.8539, 0.6716], ["O", 0.4781, 0.2365, 0.1996], ["O", 0.8945, 0.6384, 0.4142], ["O", 0.6941, 0.7886, 0.5238], ["Ga", 0.3924, 0.5385, 0.6712], ["Zr", 0.932, 0.4314, 0.1132], ["O", 0.3239, 0.7901, 0.0865], ["Ga", 0.3872, 0.826, 0.2347], ["Ga", 0.7536, 0.6541, 0.4897], ["Zr", 0.0958, 0.0381, 0.8294], ["O", 0.5454, 0.4502, 0.1916], ["Ga", 0.074, 0.4248, 0.3947], ["O", 0.7025, 0.9273, 0.8592], ["O", 0.4608, 0.4035, 0.7083], ["O", 0.5842, 0.2385, 0.6067], ["Ga", 0.9041, 0.902, 0.1466], ["Ga", 0.4274, 0.6804, 0.4668], ["O", 0.9203, 0.9953, 0.8776], ["O", 0.3961, 0.5965, 0.3273], ["O", 0.2573, 0.2305, 0.5556], ["Ga", 0.338, 0.9634, 0.7058], ["Ga", 0.8176, 0.5317, 0.308], ["O", 0.297, 0.9645, 0.5542], ["Ga", 0.9014, 0.156, 0.1427], ["O", 0.2229, 0.8279, 0.3017], ["O", 0.2874, 0.7256, 0.5267], ["O", 0.7712, 0.422, 0.1911], ["Ga", 0.9643, 0.0173, 0.3813], ["O", 0.136, 0.8735, 0.7323], ["Ga", 0.626, 0.7505, 0.06], ["O", 0.8726, 0.029, 0.5058], ["O", 0.3138, 0.4273, 0.1096], ["Ga", 0.3178, 0.3506, 0.4841], ["Ga", 0.8827, 0.1391, 0.6411], ["Ga", 0.5495, 0.3323, 0.3084], ["Ga", 0.5418, 0.5958, 0.2584], ["Ga", 0.8676, 0.6858, 0.0392], ["Ga", 0.2275, 0.7511, 0.7995], ["O", 0.7457, 0.0519, 0.6795], ["O", 0.162, 0.9174, 0.9739], ["Ga", 0.7585, 0.9271, 0.5593], ["Ga", 0.9027, 0.43, 0.6006], ["Ga", 0.6759, 0.4598, 0.0599], ["O", 0.7982, 0.3865, 0.98], ["O", 0.7118, 0.6134, 0.0531], ["O", 0.9283, 0.452, 0.7553], ["O", 0.9246, 0.3949, 0.341], ["O", 0.5324, 0.7319, 0.1843], ["O", 0.2133, 0.1891, 0.1799], ["O", 0.4729, 0.9691, 0.2375], ["O", 0.1239, 0.153, 0.9559], ["O", 0.5467, 0.7602, 0.926], ["O", 0.8427, 0.2143, 0.7968], ["O", 0.3087, 0.0236, 0.0988], ["O", 0.7766, 0.1142, 0.0517], ["O", 0.9156, 0.6053, 0.2036], ["Ga", 0.8196, 0.3663, 0.8293], ["O", 0.6823, 0.4022, 0.7493], ["Zr", 0.2458, 0.5191, 0.2371], ["Zr", 0.0442, 0.5575, 0.8561], ["Zr", 0.605, 0.3984, 0.5732], ["O", 0.1227, 0.4197, 0.918], ["O", 0.1026, 0.4296, 0.1702], ["Zr", 0.1751, 0.3086, 0.0461], ["Zr", 0.1563, 0.6079, 0.5626], ["O", 0.6713, 0.5856, 0.3576], ["O", 0.5092, 0.5888, 0.5732], ["O", 0.1595, 0.653, 0.1766], ["O", 0.6133, 0.0107, 0.4945], ["O", 0.8895, 0.1505, 0.3046], ["O", 0.0001, 0.0292, 0.1392], ["O", 0.0484, 0.4564, 0.5472], ["O", 0.5671, 0.1839, 0.8486], ["O", 0.5496, 0.4007, 0.9723], ["Ga", 0.8334, 0.269, 0.3935], ["Ga", 0.4448, 0.3436, 0.0778], ["O", 0.2854, 0.487, 0.556], ["O", 0.7771, 0.8228, 0.0863], ["Zr", 0.7585, 0.0928, 0.886], ["O", 0.1575, 0.6845, 0.9207], ["Ga", 0.4144, 0.134, 0.8949], ["O", 0.3763, 0.0959, 0.3816], ["Ga", 0.1522, 0.0599, 0.0873], ["Ga", 0.159, 0.7657, 0.0584], ["Ga", 0.2472, 0.1021, 0.4762], ["Ga", 0.5562, 0.3411, 0.8236], ["O", 0.0722, 0.7816, 0.4932], ["O", 0.6828, 0.3198, 0.3997], ["O", 0.8928, 0.723, 0.8852], ["O", 0.9558, 0.5551, 0.9975], ["Ga", 0.0165, 0.8071, 0.6396], ["Zr", 0.0308, 0.7168, 0.297], ["O", 0.0037, 0.7833, 0.1113], ["Ga", 0.2143, 0.8615, 0.4538], ["Ga", 0.3377, 0.9132, 0.988], ["O", 0.1219, 0.0182, 0.4165]]}, "run_times": ["r²SCAN and HSE06 on the channel's crystal in our DFT code (8 atoms): 227 s on 16 vCPUs (AMD EPYC).", "melt, quench and vibrations of the glass with PET-MAD, 6 runs (117 atoms): 2,547 to 2,969 s each on 4 vCPUs (AMD EPYC).", "r²SCAN relaxation of the glass in our DFT code, 6 runs (117 atoms): 190 to 483 s each on 16 vCPUs (AMD EPYC, Intel Xeon).", "levels of the glass in our DFT code, once with HSE06 and twice with dielectric-dependent PBE0, 6 runs (117 atoms): 322 to 690 s each on 16 vCPUs (AMD EPYC, Intel Xeon).", "melt and quench of the insulator on the channel with PET-MAD, 10 runs (247 atoms): 619 to 1,587 s each on 16 vCPUs (AMD EPYC, Intel Xeon).", "r²SCAN relaxation of the stack in our DFT code, 10 runs (247 atoms): 268 to 1,060 s each on 16 vCPUs (Intel Xeon)."]}